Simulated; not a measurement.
{"material": "amorphous Si₇₇Al₁₅Na₈ oxide", "family": "silicate glasses and oxynitrides", "design": {"base": "Si", "second": "Al", "second_percent": 15, "third": "Na", "third_percent": 8, "fourth": null, "fourth_percent": 0, "nitrogen": 0}, "nominal_atomic_percent": {"Al": 5.35, "Na": 2.85, "O": 64.35, "Si": 27.45}, "method": "The learned potential PET-MAD-S 1.6 cooled 6 melts of about 98 atoms (starting temperature 3800 to 4500 K) at 85 to 99 K/ps, with its pressure corrected to DFT's, to 45% of their starting temperature, and then to 300 K in a few ps. r²SCAN+rVV10 then relaxed each glass's atoms and volume at 0 K. Springs kept the hot anions from pairing. So fast a quench leaves more disorder than a real glass has, and the composition may really crystallise or unmix. VASP then calculated the cells in r²SCAN+rVV10 at one k-point, without spin. A cell counts as relaxed if no force is over 0.15 eV/Å. A learned potential proposes how the ions follow a strain or a field, and directions in which it slides are pinned. That can leave one cell's modulus a fifth too high. The moduli are Voigt's averages, an upper bound. Neighbours are counted within 1.32 times the cation's usual distance to its three nearest anions, and their means are over the cations. The mean bond length averages each kind of bond's median. The formation energy is from the elements' crystals and molecules, whose runs had their own cutoff and k-meshes, with no correction. The electrons' responses are plain r²SCAN's. The spectrum is of independent electrons on a finer mesh, with the empty bands raised by HSE06's shift. Tauc's line is fitted where α is 30,000 to 200,000 per cm, and no gap is given where it ends well below the cells' lowest transitions. The index is at 633 nm, from ε∞ in a finite field, with that spectrum's dispersion.", "check_against_measurements": {"summary": "Against measurements on dense films and bulk glasses of oxides and oxynitrides, this method's mean error, and its root-mean-square error in a change, were: density 1% low and 5% (45 cases); Young's modulus 18% low and 21% (29 cases); index 1% high and 3% (34 cases); dielectric constant κ 3% low and 37% (76 cases); Tauc gap 13% low and 23% (31 cases, and 1 with no value). Over amorphous materials of all sorts, they were 1% high and 2% for 50 bond lengths, and 1% high and 13% for 53 coordination numbers. No formation energy or thermal conductivity was compared.", "properties": {"density": {"bar": "met", "least_change_taken_as_resolved": "12%"}, "Young's modulus": {"bar": "missed, with an error in a change of 21% (23% among films), against a bar of 11% and 64% for predicting no change", "least_change_taken_as_resolved": "26%"}, "refractive index": {"bar": "missed, with an error in a change of 4.1% among films, against a bar of 3.5% and 19% for predicting no change", "least_change_taken_as_resolved": "7%"}, "dielectric constant κ": {"bar": "missed, with an error in a change of 37% (45% among films), against a bar of 15% and 90% for predicting no change", "least_change_taken_as_resolved": "45%"}, "Tauc gap": {"bar": "missed, with an error in a change of 23%, against a bar of 9% and 39% for predicting no change", "least_change_taken_as_resolved": "26%"}, "mean bond length": {"bar": "missed, with an error in a change of 2.7% among films, against a bar of 2% and 22% for predicting no change", "least_change_taken_as_resolved": "4%"}, "mean coordination number": {"bar": "missed, with an error in a change of 13% (15% among films), against a bar of 10% and 69% for predicting no change", "least_change_taken_as_resolved": "17%"}}}, "density_g_per_cm3": {"mean": 2.305, "standard_error": 0.046, "cells": 6}, "youngs_modulus_gpa": {"mean": 63.312, "standard_error": 3.093, "cells": 6}, "refractive_index": {"mean": 1.475, "standard_error": 0.012, "cells": 4}, "static_dielectric_constant": {"mean": 4.353, "standard_error": 0.155, "cells": 4}, "tauc_gap_ev": {"mean": 7.075, "standard_error": 0.068, "cells": 4}, "mean_coordination": {"mean": 4.162, "standard_error": 0.028, "cells": 6}, "mean_bond_length_angstrom": {"mean": 1.735, "standard_error": 0.009, "cells": 6}, "formation_energy_ev_per_atom": {"mean": -2.959, "standard_error": 0.005, "cells": 6}, "reuss_lower_bound_on_youngs_modulus_gpa": 54.862, "neighbours": {"Al": {"O": {"number": 4.065, "median_distance_angstrom": 1.745}}, "Na": {"O": {"number": 5.765, "median_distance_angstrom": 2.467}}, "O": {"Al": {"number": 0.332, "median_distance_angstrom": 1.745}, "Na": {"number": 0.259, "median_distance_angstrom": 2.467}, "Si": {"number": 1.715, "median_distance_angstrom": 1.622}}, "Si": {"O": {"number": 4.012, "median_distance_angstrom": 1.622}}}, "spectrum": {"note": "Near and below the gap it includes the defect states that so fast a quench leaves.", "photon_energy_ev": [6.1, 6.6, 7.1, 7.6, 8.1, 8.6, 9.1, 9.6, 10.1], "epsilon_2": [0.004, 0.011, 0.031, 0.078, 0.158, 0.295, 0.502, 0.713, 0.96]}, "notes_on_the_results": {"remarks": ["HSE06's highest filled and lowest empty levels at Γ, which may be a defect's, lie 6.31, 5.48, 5.83, 6.26 eV apart in the cells. It puts the six levels on each side of the gap 1.10 eV further apart, on average, than r²SCAN does.", "Tauc's line is fitted to the cells' mean r²SCAN spectrum of independent electrons, raised by that much, where α is 30,000 to 200,000 cm⁻¹. α first reaches 10,000 cm⁻¹ at 7.25 eV and 100,000 cm⁻¹ at 8.85 eV.", "The cells' own indices are 1.485, 1.484, 1.438, 1.492, and those cells' mean density is 2.276 g/cm³."]}, "run_times": ["melt and quench on the learned potential PET-MAD-S 1.6 (with VASP's single points, to correct its pressure), 6 runs (98 to 99 atoms): 2,858 to 3,470 s each on 4 vCPUs (Intel Xeon).", "r²SCAN+rVV10 relaxation in VASP, 6 runs (98 to 99 atoms): 628 to 3,158 s each on 16 vCPUs (AMD EPYC).", "r²SCAN response to a field in VASP, 4 runs (98 to 99 atoms): 751 to 1,991 s each on 16 vCPUs (AMD EPYC, Intel Xeon).", "r²SCAN response to a field in VASP (again, by damped steps, as the Born charges had missed their sum rule), 3 runs (98 to 99 atoms): 2,230 to 2,301 s each on 16 vCPUs (AMD EPYC).", "r²SCAN+rVV10 force constants in VASP, 4 runs (98 to 99 atoms): 852 to 1,800 s each on 16 vCPUs (AMD EPYC, Intel Xeon).", "r²SCAN+rVV10 elastic constants in VASP, 6 runs (98 to 99 atoms): 1,684 to 2,516 s each on 16 vCPUs (AMD EPYC, Intel Xeon).", "HSE06 levels in VASP, 4 runs (98 to 99 atoms): 118 to 185 s each on 16 vCPUs (AMD EPYC).", "r²SCAN optical spectrum in VASP, 4 runs (98 to 99 atoms): 801 to 1,360 s each on 16 vCPUs (AMD EPYC, Intel Xeon)."]}